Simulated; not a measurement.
{"formula": "Mg11Rh2", "space_group": "I-43m", "property": "electric field gradients and quadrupole couplings", "method": {"name": "r²SCAN", "program": "dft", "known_error": "In our tests on 74 crystals, 83 quadrupole couplings of various elements lay typically 10% from the measured ones, and within 25% four times in five, though small ones can be far off."}, "notes": ["The gradients are for atoms at rest. Vzz is the tensor's principal value of largest size. A coupling is the size of eQVzz/h, for the isotope's tabulated quadrupole moment Q (Stone, IAEA, INDC(NDS)-0833, 2021). A site's number counts its element's sites in the structure's order."], "caution": "Some of these results are doubtful; see the notes after them.", "structure": {"cell": {"a": 10.018}, "sites": [["Mg", "8c", 0.0999, 0.0999, 0.0999], ["Mg", "12e", 0.3482, 0, 0], ["Mg", "24g", 0.197, 0.197, 0.557], ["Rh", "8c", 0.3353, 0.3353, 0.3353]], "relaxed_in": "r²SCAN", "starting_structure": "a guess, made by putting other elements into another crystal's structure, and relaxing or resizing it with learned potentials"}, "values": {"sites": {"Mg1": {"Vzz_1e21_V_per_m2": 1.59, "asymmetry": 0.0, "Vzz_axis": "along ⟨111⟩", "isotope": "25Mg", "quadrupole_coupling_size_MHz": 7.65, "highest_NQR_line_MHz": 2.29}, "Mg2": {"Vzz_1e21_V_per_m2": 1.43, "asymmetry": 0.52, "Vzz_axis": "along ⟨110⟩", "isotope": "25Mg", "quadrupole_coupling_size_MHz": 6.9, "highest_NQR_line_MHz": 1.98}, "Mg3": {"Vzz_1e21_V_per_m2": -1.96, "asymmetry": 0.25, "Vzz_axis": "at 20° to its shortest bond (to Rh)", "isotope": "25Mg", "quadrupole_coupling_size_MHz": 9.44, "highest_NQR_line_MHz": 2.8}, "Rh": {"Vzz_1e21_V_per_m2": 0.62, "asymmetry": 0.0}}}, "ground_state": {"method": "r²SCAN", "program": "dft", "energy_above_hull_meV_per_atom": 6, "magnetic_order": "none"}, "notes_on_the_results": {"notes": ["At Rh, a coarser mesh of k-points may change the gradient by up to a quarter, or by 0.04 × 10²¹ V/m² where it is small."]}, "run_times": {"this_property": ["r²SCAN single point with electric field gradients (26 atoms, 6×6×6 k-mesh): 24 s on 16 vCPUs (Intel Xeon).", "r²SCAN single point with electric field gradients (26 atoms, 5×5×5 k-mesh): 29 s on 4 vCPUs (Intel Xeon).", "Together these used 8.3 vCPU-minutes."]}}